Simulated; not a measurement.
{"formula": "BaCaSn", "space_group": "P-62m", "property": "plasma frequency and Fermi velocity", "method": {"name": "r²SCAN", "program": "The DFT code and BoltzTraP2 26.3.1", "known_error": "In our tests on 28 metals, its plasma frequencies missed the measured ones by 13% in the median and were mostly too high, most of all in the magnets Fe and FeSn, at 1.7 and 2.6 times the measured."}, "caution": "Some of these results are doubtful; see the notes after them.", "values": {"plasma_frequency_eV": null, "rms_fermi_velocity_1e5_m_per_s": null, "resistivity_times_mean_free_path_1e-16_ohm_m2": null}, "structure": {"cell": {"a": 8.667, "c": 5.294}, "sites": [["Ba", "3f", 0.4225, 0, 0], ["Ca", "3g", 0.7453, 0, 0.5], ["Sn", "1a", 0, 0, 0], ["Sn", "2d", "1/3", "2/3", 0.5]], "relaxed_in": "r²SCAN", "starting_structure": "a calculated one from the Open Quantum Materials Database"}, "ground_state": {"method": "r²SCAN", "program": "dft", "energy_above_hull_meV_per_atom": 46, "magnetic_order": "none"}, "notes_on_the_results": {"notes": ["BoltzTraP2 interpolated the bands from 16550 irreducible k-points. The sums over the Fermi surface are at 300 K, without spin–orbit coupling. The plasma frequency is Drude's, unscreened. All electrons are taken to have one mean free path λ, which isn't calculated. Correlations that make electrons heavier are left out. The figures below failed a check, so they are only a guide, and aren't given as values.", "The plasma frequency is 0.13 eV in the ab plane and 0.58 along c, with a root mean square of 0.35. The root-mean-square velocity is 4.63 × 10⁵ m/s. On their own k-mesh, these sums have 0.008 states per eV and atom at the Fermi level.", "The resistivity times λ is 8700 × 10⁻¹⁶ Ω m² in the ab plane and 777 along c, with a harmonic mean of 2000. A product of over 999 isn't given as a value, since it is only rough, and the k-mesh's noise can make it far too low.", "With under 0.02 states per eV and atom at the Fermi level the sums are unsure, since the k-meshes may miss or misjudge such small pockets of carriers. The valence and conduction bands overlap by next to nothing, if at all, so the number of carriers depends strongly on the temperature.", "A plasma frequency under 0.2 eV may be mostly the k-mesh's noise.", "The remaining notes are on the crystal's structure and ground state.", "The crystal lies 46 meV per atom above another structure of this formula, one from the Materials Project in space group Pnma.", "The ground state's bands, in r²SCAN, touch or overlap only slightly, and that functional can close a real gap."]}, "run_times": {"this_property": ["r²SCAN single point with band energies (9 atoms, 96 k-points, bands at 30 k-points): 18 s on 4 vCPUs (Intel Xeon).", "r²SCAN single point with band energies, 20 runs (9 atoms, 96 k-points): from 11 s (bands at 70 k-points) to 3.9 min (bands at 2,758 k-points) on 16 vCPUs, summing to 29 min.", "BoltzTraP2, band interpolation and Boltzmann transport, 6 runs (9 atoms, 4 bands): from 2 s (30 irreducible k-points) to 35 s (2,250 irreducible k-points) on 4 vCPUs (AMD EPYC), summing to 49 s.", "BoltzTraP2, band interpolation and Boltzmann transport, 2 runs (9 atoms, 4 bands): 3.4 min (5,915 irreducible k-points) and 34 min (16,550 irreducible k-points) on 32 vCPUs (Intel Xeon).", "Together these used 28 vCPU-hours."]}}